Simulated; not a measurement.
{"formula": "Rb2Cu2TiS4", "space_group": "P4_2/mcm", "property": "point defect", "of": {"defect": "Ti on Cu's site"}, "method": {"name": "DD-RSH-CAM supercell at one k-point, with the atoms held where r²SCAN left them after a search in PBEsol, and corrected for its size", "program": "VASP 6.6.1, with our DFT code for the band gap and the permittivities, and pydefect 0.10.1 for the correction"}, "notes": ["Charges from +3 to −1 were calculated, in a supercell of 72 atoms whose images lie 11.2 Å apart. There, at one mean-value k-point, away from Γ, VASP relaxed 19 defect structures with PBEsol, and then, with r²SCAN, the best at each charge that the defect held. A relaxation stops, often at its first step in the second functional, once it is predicted to gain under 4 meV more in the first or 8 meV in the second, and that gain is counted. One that runs out of steps may have up to 50 meV left. The size correction (after Kumagai and Oba) uses a static permittivity of 7.1 to 8.1 by axis.", "Where Ti has a partly filled d or f shell, its levels are less sure, since its structures and spins come from semilocal functionals, and a hybrid too can misplace such a shell.", "Each charge's spin was chosen at a k-point that splits degenerate levels, and in PBEsol unless another came close there, so a higher one may be the true one. Only the nearest neighbours are listed, so longer bonds may be left out.", "The remaining notes are on the crystal's structure and ground state.", "r²SCAN puts Cu's and Ag's filled d levels too high, so such a compound's gap is typically 0.6 to 1.1 eV too narrow, and can close."], "caution": "Some of these results are doubtful; see the notes after them.", "values": {"host_band_gap_eV": 3.59, "stable_charges": [2, 1, 0, -1], "transition_levels": [{"charges": "+2/+1", "above_valence_band_eV": 0.42, "below_conduction_band_eV": 3.17}, {"charges": "+1/0", "above_valence_band_eV": 1.75, "below_conduction_band_eV": 1.84}, {"charges": "0/-1", "above_valence_band_eV": 3.58, "below_conduction_band_eV": 0.01}]}, "structure": {"cell": {"a": 5.591, "c": 13.294}, "sites": [["Rb", "4i", 0.2611, 0.2611, 0], ["Cu", "4e", 0, 0.5, 0.25], ["Ti", "2b", 0, 0, 0.25], ["S", "8o", 0.2387, 0.2387, 0.3454]], "relaxed_in": "r²SCAN", "starting_structure": "a measured one from the Crystallography Open Database"}, "ground_state": {"method": "r²SCAN", "program": "our DFT code", "energy_above_hull_meV_per_atom": 0, "magnetic_order": "none"}, "notes_on_the_results": {"notes": ["VASP then ran DD-RSH-CAM on five of the defect's structures and on the perfect cell, with the atoms held. Those are the states that were stable in r²SCAN or might become so, with any other spin that lay lowest in PBEsol but that neither of the two could hold, and the hybrid hasn't tested any other charge. The valence-band top is the perfect cell's highest level, moved by r²SCAN's step from its k-point to the true top, and the gap of 3.6 eV is DD-RSH-CAM's by our DFT code. DD-RSH-CAM's share of exact exchange falls from 100% at short range to 20% at long range, which is the inverse of the crystal's electronic permittivity, and is half way between at 0.4 Å. Where a band edge is made of d levels whose shell isn't full, DD-RSH-CAM's gap can be far too wide: by 1 to 3 eV in the monoxides from MnO to NiO (Liu et al., 2020, J. Phys.: Condens. Matter 32, 015502). In our tests it is 0.7 eV too wide in TiO₂, whose shell is empty, and in LiCoO₂, whose cobalt has no moment, it is 6.5 eV where HSE06 gives 4.2. In our tests DD-RSH-CAM gives Cu₂O its measured gap, but makes those of CuCl, CuBr and CuI 0.5 to 0.8 eV too wide.", "As the Fermi level rises through the gap, the defect's charge goes from +2 to +1, then 0, then −1. (+2/+1) lies 0.42 eV above the valence-band top and 3.17 eV below the conduction-band bottom. (+1/0) lies 1.75 eV above the valence-band top and 1.84 eV below the conduction-band bottom. (0/−1) lies 3.58 eV above the valence-band top and 0.01 eV below the conduction-band bottom.", "Counting from the valence-band top, the study from r²SCAN's energies, in HSE06's gap of 2.6 eV, has (+2/+1) at 0.18 eV; (+1/0) at 1.61 eV; (0/−1) at 2.62 eV. That puts (+2/+1) 2.45 eV, (+1/0) 1.03 eV and (0/−1) 0.01 eV below HSE06's conduction-band bottom.", "At a charge of +2, with one unpaired electron and 77% of the atoms' spin on one Ti, it has 4 S at 2.34 Å and 2 Ti at 2.91 Å, where Cu had 4 S at 2.35 Å and 2 Ti at 2.80 Å. At a charge of +1, with two unpaired electrons and 52% of the atoms' spin on one Ti, it has 4 S at 2.37 Å and 2 Ti at 2.90 Å, where Cu had 4 S at 2.35 Å and 2 Ti at 2.80 Å. At a charge of 0, with one unpaired electron and 91% of the atoms' spin on three Ti, it has 4 S at 2.39 Å and 2 Ti at 2.83 Å, where Cu had 4 S at 2.35 Å and 2 Ti at 2.80 Å. At a charge of −1, it has 4 S at 2.38 Å and 2 Ti at 2.83 Å, where Cu had 4 S at 2.35 Å and 2 Ti at 2.80 Å.", "At a charge of 0, DD-RSH-CAM leaves a force of 0.9 eV/Å, net of any in the perfect cell, on an atom, so that state might gain up to some tenths of an eV by relaxing.", "In r²SCAN another spin lay about as low at a charge of 0. The hybrid may not have been run with that spin, so such a charge may be more stable than it seems here.", "The level (0/−1) lies so near the conduction-band bottom that the charge −1 may not be stable."], "on_the_method": {"known_error": "This sort of defect wasn't checked systematically, but donors' levels deeper than 0.1 eV were 0.4 eV from measured ones on average, and anion vacancies' 0.2 eV."}}, "run_times": {"this_property": ["Our DFT code, r²SCAN DFPT permittivity and Born charges with their ground state (18 atoms, 32 k-points, further k-points of its own for the field's response): 22 s on 16 vCPUs (AMD EPYC).", "Our DFT code, RPA@r²SCAN dielectric matrix at one q-point with its ground state (18 atoms, 2 k-points, 1,734 empty bands, 150 eV screening cutoff): 63 s on 16 vCPUs (AMD EPYC).", "Our DFT code, DD-RSH-CAM single point (18 atoms, 32 k-points): 67 s on 16 vCPUs (AMD EPYC).", "Our DFT code, DD-RSH-CAM's screened stand-in single point with band energies (18 atoms, 32 k-points, bands at 1 k-point): 68 s on 16 vCPUs (AMD EPYC).", "Our DFT code, r²SCAN single point (18 atoms, 32 k-points): 9 s on 4 vCPUs (AMD EPYC).", "Our DFT code, HSE06 single point with band energies (18 atoms, 32 k-points, bands at 1 k-point): 68 s on 16 vCPUs (Intel Xeon).", "Our DFT code, r²SCAN single point with band energies (18 atoms, 64 k-points, bands at 4 k-points): 28 s on 4 vCPUs (Intel Xeon).", "Our DFT code, r²SCAN DFPT Γ-point phonons, permittivity and Born charges with their ground state (18 atoms, 32 k-points, further k-points of its own for the field's response): 53 s on 16 vCPUs (Intel Xeon).", "pydefect, finite-size charge corrections, 24 runs: 2 to 3 s each on 4 vCPUs (AMD EPYC), summing to 60 s.", "Its runs, timed or not, include those on the perfect crystal, and the semilocal search for the defect's structures."]}}